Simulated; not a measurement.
{"formula": "HfPdPtIn", "space_group": "F-43m", "property": "plasma frequency and Fermi velocity", "method": {"name": "r²SCAN", "program": "The DFT code and BoltzTraP2 26.3.1", "known_error": "In our tests on 28 metals, its plasma frequencies missed the measured ones by 13% in the median and were mostly too high, most of all in the magnets Fe and FeSn, at 1.7 and 2.6 times the measured."}, "notes": ["BoltzTraP2 interpolated the bands from 256 irreducible k-points. The sums over the Fermi surface are at 300 K, without spin–orbit coupling. The plasma frequency is Drude's, unscreened. All electrons are taken to have one mean free path λ, which isn't calculated. Correlations that make electrons heavier are left out."], "structure": {"cell": {"a": 6.559}, "sites": [["Hf", "4a", 0, 0, 0], ["Pd", "4c", 0.25, 0.25, 0.25], ["Pt", "4d", 0.75, 0.75, 0.75], ["In", "4b", 0.5, 0.5, 0.5]], "relaxed_in": "r²SCAN", "starting_structure": "a calculated one from the Alexandria database"}, "values": {"plasma_frequency_eV": 4.99, "rms_fermi_velocity_1e5_m_per_s": 5.85, "resistivity_times_mean_free_path_1e-16_ohm_m2": 12.0}, "ground_state": {"method": "r²SCAN", "program": "dft", "energy_above_hull_meV_per_atom": 52, "magnetic_order": "none"}, "notes_on_the_results": {"notes": ["On their own k-mesh, these sums have 0.49 states per eV and atom at the Fermi level."]}, "run_times": {"this_property": ["r²SCAN single point with band energies, 5 runs (4 atoms, 9×9×9 k-mesh): from 6 s (bands at 45 k-points) to 15 s (bands at 320 k-points) on 4 vCPUs (AMD EPYC), summing to 52 s.", "BoltzTraP2, band interpolation and Boltzmann transport, 3 runs (4 atoms, 4 bands): from 8 s (256 irreducible k-points) to 10 s (104 irreducible k-points) on 4 vCPUs (AMD EPYC), summing to 27 s.", "Together these used 5.3 vCPU-minutes."]}}